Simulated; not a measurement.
{"conductor": "NiSi (MnP type)", "space_group": "Pnma", "boundary": "(101) twin boundary", "disorientation_deg": 85, "guest": "Mo in place of Si", "series": ["The resistance that guests add to the (101) twin boundary of NiSi (MnP type)", "The resistance that Mo adds to conductors' grain boundaries"], "method": "Landauer transmission at zero bias between two semi-infinite perfect crystals, from plane-wave PAW DFT in our DFT code, in r²SCAN, PBEsol and LAK (the meta-GGA of Lebeda, Aschebrock and Kümmel), all on one structure. The junction's potential comes from a slab of 212 atoms, with about 15 Å or more of each crystal, k-points that span 38 Å or more, a Gaussian smearing of 0.1 eV and no search for lower electronic states. Each crystal's potential comes from a bulk run of its own. The plane waves fade out smoothly around 480 eV in r²SCAN, 360 eV in PBEsol and 570 eV in LAK. The conductance per area, G, is averaged over the electrons' energies at 300 K, with the atoms at rest, and is summed over 436 inequivalent k-points in r²SCAN, which the program refined. With G₁ and G₂ the perfect crystals' ballistic conductances, the specific resistance is 1/G − (1/G₁ + 1/G₂)/2, a formula that takes the arriving electrons' directions to be randomised. 1 fΩ m² is 10⁻¹⁵ Ω m². Those sizes and methods are of the cell with 1.98 guests per nm². The clean boundary has the same cutoffs, in its own repeat.", "structure_found_by": "The clean boundary is flat, ordered and at 0 K. 978 trials on interatomic potentials, ranked by the learned potential PET-MAD, proposed its forms, at the crystal's own composition. r²SCAN relaxed the best in a periodic bicrystal, whose boundaries are about 13 Å apart, and this is the lowest that ended soundly, or the simplest that ties with it. It was then set between two perfect crystals at r²SCAN's lattice, which were held at the offset of that bicrystal's grains, and r²SCAN relaxed the 20 Å between them again, in a slab with about 7 Å or more of each. At 0.99 guests per nm², a learned potential proposed the guest's sites, r²SCAN relaxed 7 of them, and the lowest sound one was taken. Each denser cell starts from that site in a smaller repeat, with no new search, so it needn't be the lowest form at its coverage, and whether it would form wasn't calculated. Every cell was relaxed as a bicrystal with guests at one of its two boundaries, whose grains could part and slide, and then between perfect crystals as the clean one was. The guests are an ordered array, and not a random one. The dilute guest had no moment over 0.1 μB, so no cell has spin.", "tests": "On 15 ordered grain boundaries in 11 conductors, 25 Å of each crystal in the slab changed the resistance by at most 0.5%. Relaxing a region about 10 Å thicker around each of those boundaries changed its resistance by at most 2%. As a second code, SIESTA with TBtrans repeated 200 of our smaller ordered boundaries in PBEsol, on the same structures and by the same formula. Of those, 95 had a guest, and 183 were drawn at random. It gave no result on 2 more. Our DFT code's whole resistance differed from SIESTA's by a median 1.3%, and by at most 20%. In seven null tests, in which the guest was the host's own atom in a shaken supercell, the resistance came within 1.5% of the clean boundary's, and our margin for a real change is twice that. Without the refined run, what the guests add in the main method moved by a median 0.2% of the clean boundary's resistance, and by at most 3%, in 51 cells of 19 cases. A null test at copper's coherent twin was then 3.6% off, so without that run the margin is 7% at a boundary that reflects under a tenth.", "lab_check": "We found no usable measurement of what a known amount of an impurity adds to a boundary's resistance. On elemental metals' clean boundaries this method missed its lab check, as in earlier studies, since real polycrystals resisted up to several times as much.", "doubts": ["Some of these results are doubtful; see the notes after them."], "the_dilute_site": {"about": "In r²SCAN, PBEsol and RPBE, on r²SCAN's structures, scaled to each method's lattice, at a fixed length and at 0 K. A negative energy favours the boundary over the guest's lowest such site in the bulk. In 20 tests, twice the area moved such an energy by about 0.04 eV on average (3 to 6% of the mean size), and by 0.2 eV at most. The lab check above isn't of these energies.", "sort": "in place of Si", "distance_from_the_boundary's_plane_A": 0.3, "segregation_energy_eV": {"r²SCAN": -1.24, "PBEsol": -1.19, "RPBE": -1.1}}, "by_coverage": [{"guests_per_nm2": 0.99, "guests'_spacing_along_their_rows_and_between_those_A": [10.1, 10.0], "doubts": ["Some of these results are doubtful; see the notes after them."], "results": {"r²SCAN": {"specific_resistance_fOhm_m2": 1.92, "conductance_per_fOhm_m2": 0.2841, "perfect_crystal's_ballistic_conductance_per_fOhm_m2": 0.624, "percent_of_channels_reflected": 54.4, "program's_estimate_of_the_k_sum's_error_in_the_conductance_percent": 0.7}, "PBEsol": {"specific_resistance_fOhm_m2": 1.85, "conductance_per_fOhm_m2": 0.291, "perfect_crystal's_ballistic_conductance_per_fOhm_m2": 0.632, "percent_of_channels_reflected": 53.9, "program's_estimate_of_the_k_sum's_error_in_the_conductance_percent": 0.6}, "LAK": {"specific_resistance_fOhm_m2": 2.0, "conductance_per_fOhm_m2": 0.2761, "perfect_crystal's_ballistic_conductance_per_fOhm_m2": 0.618, "percent_of_channels_reflected": 55.3, "program's_estimate_of_the_k_sum's_error_in_the_conductance_percent": 0.7}}, "clean_boundary's_specific_resistance_fOhm_m2": {"r²SCAN": 1.67, "PBEsol": 1.61, "LAK": 1.75}, "added_resistance_fOhm_m2": {"r²SCAN": 0.24, "PBEsol": 0.25, "LAK": 0.25}, "added_as_percent_of_the_clean": {"r²SCAN": 14, "PBEsol": 15, "LAK": 14}, "agreement": "All 3 methods with a value have it raise the resistance, by 14% to 15%.", "in_r²SCAN": {"guest's_neighbours_within_1.25_times_its_shortest_bonds_A": {"Ni": [2.39, 2.48, 2.48, 2.48, 2.48, 2.96], "Si": [2.74, 2.74, 2.97, 3.04, 3.04]}, "widening_over_the_clean_boundary_A": 0.02, "grains'_slide_from_the_start_A": 0.01, "largest_change_in_a_distance_under_3.5_A_from_the_start_A": 0.01, "guest's_Bader_charge_e": 0.81}, "notes_on_the_results": {"doubts": ["In r²SCAN and PBEsol and LAK this cell or the clean one lacks the second, refined self-consistent run, so their difference is less sure."]}}, {"guests_per_nm2": 1.98, "guests'_spacing_along_their_rows_and_between_those_A": [6.7, 7.6], "doubts": ["Some of these results are doubtful; see the notes after them."], "results": {"r²SCAN": {"specific_resistance_fOhm_m2": 2.51, "conductance_per_fOhm_m2": 0.2436, "perfect_crystal's_ballistic_conductance_per_fOhm_m2": 0.625, "percent_of_channels_reflected": 61.0, "program's_estimate_of_the_k_sum's_error_in_the_conductance_percent": 0.8}, "PBEsol": {"specific_resistance_fOhm_m2": 2.35, "conductance_per_fOhm_m2": 0.2542, "perfect_crystal's_ballistic_conductance_per_fOhm_m2": 0.633, "percent_of_channels_reflected": 59.9, "program's_estimate_of_the_k_sum's_error_in_the_conductance_percent": 0.8}, "LAK": {"specific_resistance_fOhm_m2": 2.66, "conductance_per_fOhm_m2": 0.2338, "perfect_crystal's_ballistic_conductance_per_fOhm_m2": 0.619, "percent_of_channels_reflected": 62.2, "program's_estimate_of_the_k_sum's_error_in_the_conductance_percent": 0.8}}, "clean_boundary's_specific_resistance_fOhm_m2": {"r²SCAN": 1.67, "PBEsol": 1.61, "LAK": 1.75}, "added_resistance_fOhm_m2": {"r²SCAN": 0.83, "PBEsol": 0.75, "LAK": 0.91}, "added_as_percent_of_the_clean": {"r²SCAN": 50, "PBEsol": 47, "LAK": 52}, "agreement": "All 3 methods with a value have it raise the resistance, by 47% to 52%.", "in_r²SCAN": {"guest's_neighbours_within_1.25_times_its_shortest_bonds_A": {"Ni": [2.4, 2.49, 2.49, 2.51, 2.52, 2.97], "Si": [2.81, 2.81, 2.91, 2.95, 2.96]}, "widening_over_the_clean_boundary_A": 0.03, "grains'_slide_from_the_start_A": 0.16, "largest_change_in_a_distance_under_3.5_A_from_the_start_A": 0.25, "guest's_Bader_charge_e": 0.83}, "notes_on_the_results": {"doubts": ["In r²SCAN and PBEsol and LAK this cell or the clean one lacks the second, refined self-consistent run, so their difference is less sure."]}}], "the_boundary": {"about": "In r²SCAN, for the clean boundary in the periodic bicrystal. A bond joins unlike atoms within 2.94 Å. An atom is disturbed if its neighbours lie, as a root mean square, over a tenth of the shortest bond from their places in either grain.", "lattice_constants_A": [5.111, 3.345, 5.569], "energy_J_m2": 0.573, "excess_volume_A3_per_A2": 0.15, "repeat's_area_A2": 50.6, "the_boundary's_plane_is": "a glide plane", "disturbed_atoms_per_nm2": 39.6, "net_bonds_missing_per_nm2": 7.9, "shortest_distances_A": {"bicrystal": {"Ni–Ni": 2.54, "Ni–Si": 2.23, "Si–Si": 2.62}, "bulk": {"Ni–Ni": 2.64, "Ni–Si": 2.26, "Si–Si": 2.65}}}, "structure_at_1.98_guests_per_nm2": {"guest's_place_among_the_atoms_between_counted_from_0": 38, "repeat_in_the_plane_A": [[6.6893, 0.0, 0.0], [0.0, 7.5588, 0.0]], "lower_crystal": {"fills_the_heights_below_A": 3.571, "vectors_A": [[3.3447, 0.0, 0.0], [0.0, 7.5588, 0.0], [0.0, -3.4559, 3.7655]], "atoms_A": [["Ni", 5.853, 4.369, 5.521], ["Ni", 7.525, 0.643, 5.463], ["Ni", 7.525, -0.583, 7.806], ["Ni", 5.853, 3.143, 7.864], ["Si", 5.853, 1.294, 3.885], ["Si", 7.525, 2.853, 6.304], ["Si", 7.525, 2.492, 9.441], ["Si", 5.853, 0.933, 7.023]]}, "atoms_between_A": [["Si", 5.853, 1.294, 3.885], ["Si", 2.507, 1.294, 3.885], ["Ni", 0.836, 2.87, 4.047], ["Ni", 4.18, 2.873, 4.041], ["Ni", 5.849, 6.6, 4.099], ["Ni", 2.512, 6.6, 4.099], ["Ni", 0.835, 0.643, 5.473], ["Ni", 4.18, 0.643, 5.463], ["Ni", 5.85, 4.368, 5.521], ["Ni", 2.51, 4.368, 5.52], ["Si", 0.835, 5.943, 5.66], ["Si", 4.18, 5.952, 5.694], ["Si", 0.835, 2.858, 6.317], ["Si", 4.18, 2.857, 6.303], ["Si", 5.841, 0.934, 7.031], ["Si", 2.519, 0.934, 7.031], ["Si", 5.849, 5.391, 7.656], ["Si", 2.511, 5.392, 7.655], ["Ni", 0.835, 6.981, 7.774], ["Ni", 4.18, 6.967, 7.831], ["Ni", 5.841, 3.137, 7.872], ["Ni", 2.519, 3.136, 7.872], ["Ni", 0.836, 4.779, 9.196], ["Ni", 4.179, 4.767, 9.229], ["Ni", 2.554, 0.95, 9.283], ["Ni", 5.806, 0.948, 9.284], ["Si", 0.835, 2.469, 9.422], ["Si", 4.18, 2.538, 9.528], ["Si", 0.835, 6.998, 9.997], ["Si", 4.18, 6.967, 10.153], ["Si", 5.854, 5.079, 10.827], ["Si", 2.504, 5.081, 10.831], ["Ni", 0.833, 3.499, 11.395], ["Si", 5.868, 1.98, 11.524], ["Si", 2.49, 1.985, 11.524], ["Ni", 2.421, 7.284, 11.548], ["Ni", 5.941, 7.277, 11.553], ["Ni", 4.18, 3.611, 11.594], ["Mo", 4.174, 6.24, 12.967], ["Ni", 6.199, 4.748, 13.054], ["Ni", 2.161, 4.739, 13.057], ["Si", 0.84, 6.684, 13.125], ["Si", 4.179, 2.411, 13.531], ["Si", 0.832, 2.861, 13.618], ["Ni", 6.028, 1.02, 13.697], ["Ni", 2.33, 1.02, 13.697], ["Ni", 5.737, 3.25, 15.082], ["Ni", 2.619, 3.248, 15.083], ["Si", 5.838, 5.594, 15.14], ["Si", 2.517, 5.592, 15.141], ["Ni", 4.177, 7.189, 15.173], ["Ni", 0.834, 7.191, 15.284], ["Si", 5.845, 1.113, 15.958], ["Si", 2.511, 1.113, 15.959], ["Si", 0.833, 3.03, 16.566], ["Si", 4.178, 2.999, 16.678], ["Si", 0.833, 6.102, 17.222], ["Si", 4.178, 6.097, 17.226], ["Ni", 5.86, 4.542, 17.366], ["Ni", 2.495, 4.541, 17.367], ["Ni", 4.178, 0.785, 17.504], ["Ni", 0.833, 0.822, 17.511], ["Ni", 2.499, 6.748, 18.818], ["Ni", 5.856, 6.748, 18.818], ["Ni", 0.833, 3.031, 18.869], ["Ni", 4.178, 3.027, 18.909], ["Si", 2.504, 1.446, 19.054], ["Si", 5.852, 1.446, 19.055], ["Si", 2.504, 4.542, 19.64], ["Si", 5.851, 4.542, 19.64], ["Si", 4.177, 6.466, 20.372], ["Si", 0.833, 6.469, 20.379], ["Si", 4.177, 1.999, 21.023], ["Si", 0.833, 2.004, 21.019], ["Ni", 2.505, 0.42, 21.175], ["Ni", 5.85, 0.42, 21.175], ["Ni", 4.177, 4.258, 21.22], ["Ni", 0.833, 4.258, 21.214], ["Ni", 2.506, 2.653, 22.592], ["Ni", 5.849, 2.653, 22.592], ["Ni", 4.177, 6.479, 22.642], ["Ni", 0.833, 6.48, 22.645], ["Si", 2.505, 4.905, 22.805], ["Si", 5.85, 4.905, 22.805]], "upper_crystal": {"fills_the_heights_above_A": 23.121, "vectors_A": [[-3.3447, 0.0, 0.0], [0.0, -7.5588, 0.0], [0.0, 3.4559, 3.7655]], "atoms_A": [["Ni", 4.177, 3.029, 18.886], ["Ni", 2.505, 6.755, 18.828], ["Ni", 2.505, 7.982, 21.171], ["Ni", 4.177, 4.255, 21.229], ["Si", 4.177, 6.105, 17.251], ["Si", 2.505, 4.545, 19.669], ["Si", 2.505, 4.906, 22.807], ["Si", 4.177, 6.465, 20.388]]}}, "notes_on_the_results": {"doubts": ["Few or none of the search's random starts led straight to this form, so a lower one may well exist."]}, "run_times": ["r²SCAN relaxation between two leads, in our DFT code (148 atoms): 13 s on one H200.", "r²SCAN relaxation of a bicrystal and its third vector, in our DFT code, 2 runs (112 to 224 atoms): 16 to 17 s each on one H100.", "r²SCAN relaxation of a bicrystal and its third vector, in our DFT code, 2 runs (112 to 224 atoms): 32 to 136 s each on 32 vCPUs (AMD EPYC, Intel Xeon).", "r²SCAN relaxation between two leads, in our DFT code, 2 runs (148 to 296 atoms): 19 to 30 s each on one H100.", "r²SCAN transmission in our DFT code, 2 runs (212 to 424 atoms): 176 to 594 s each on one H100.", "PBEsol transmission in our DFT code, 2 runs (212 to 424 atoms): 154 to 451 s each on one H100.", "LAK transmission in our DFT code, 2 runs (212 to 424 atoms): 231 to 783 s each on one H100.", "r²SCAN transmission in our DFT code (212 atoms): 3,014 s on 32 vCPUs (Intel Xeon).", "PBEsol transmission in our DFT code (212 atoms): 3,132 s on 32 vCPUs (AMD EPYC 9755).", "LAK transmission in our DFT code (212 atoms): 4,368 s on 32 vCPUs (AMD EPYC 9755)."]}